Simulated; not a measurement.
{"formula": "SrY2Ga6", "space_group": "P6/mmm", "property": "optical response and colour of a metal", "method": {"name": "r²SCAN", "program": "dft", "known_error": "In our tests on 21 metals, its reflectance near 633 nm missed the measured one by 4 percentage points in the median, but by 19 to 28 in copper, TiN and AuAl₂, and in an earlier test by 38 in VN."}, "notes": ["The spectrum is that of independent particles, without local fields or spin–orbit coupling. The free electrons' damping isn't calculated, but taken as 0.1 eV. The transitions between bands are smeared by 0.1 eV, and their lifetimes, which would smooth peaks and dips, are left out.", "A reflectance is a flat surface's at normal incidence, and the colour is that of its mirror reflection in daylight. They and ε are means over polarisations. The film is free-standing and has that mean ε, and the sunlight is AM1.5G. The sphere is far smaller than the wavelength, and a value for a range is a mean over photon energy. The dip is the lowest clear local minimum from 390 to 750 nm, and its place is only rough.", "The lowest plasmon is taken as the first energy at which ε₁ rises through zero with an ε₂ under 2, or under 5 if that zero is sharp. The strongest peak of energy loss can lie far higher. Over 8 eV ε₁ often grazes zero, so the plasmon can be many eV wide, and another zero could have counted. Its energy hasn't been tested against measurement."], "structure": {"cell": {"a": 7.32, "c": 4.307}, "sites": [["Sr", "1a", 0, 0, 0], ["Y", "2c", "1/3", "2/3", 0], ["Ga", "6k", 0.3367, 0, 0.5]], "relaxed_in": "r²SCAN", "starting_structure": "a calculated one from the Alexandria database"}, "values": {"unscreened_plasma_energy_of_free_electrons_eV": 3.69, "polarisation_of_plasmon_and_onset": "none, as they are those of the mean ε", "lowest_plasmon_eV": 13.5, "interband_onset_eV": null, "reflectance_percent": {"450 nm": 38, "550 nm": 42, "633 nm": 53, "650 nm": 55}, "permittivity_at_633_nm": {"ε1": -2.8, "ε2": 16}, "dip_in_reflectance": {"wavelength_nm": 450, "reflectance_percent": 38}, "interband_ε2": {"0.5 eV": 29, "0.75 eV": 17, "1 eV": 18, "1.25 eV": 14, "1.5 eV": 15, "2 eV": 15, "3 eV": 12, "5 eV": 8.2}, "plasmonic_quality_−ε1/ε2_at_633_nm": 0.17, "colour_CIELAB": {"L*": 72, "a*": 7, "b*": 7, "C*": 9}, "sunlight_absorbed_by_an_opaque_piece_percent": 51, "daylight_through_a_10_nm_film_percent": 36, "width_of_hyperbolic_range_eV": 0.0, "absorption_of_a_small_sphere_in_water_um2_per_um3": {"400 to 700 nm": 15, "700 to 1350 nm": 6.4}, "mean_interband_ε2_from_800_to_2500_nm": 17}, "ground_state": {"method": "r²SCAN", "program": "dft", "energy_above_hull_meV_per_atom": 33, "magnetic_order": "none"}, "notes_on_the_results": {"notes": ["The mean ε₁ first rises through zero at 0.94 eV, but with an ε₂ of 19 that is too damped to count as a plasmon. The lowest zero that is sharp, or has little loss, is the plasmon at 13.50 eV.", "Up to 8 eV, the mean ε₂ of the transitions between bands has local peaks of 28 at 1.7 eV and 17 at 3.3 eV. It is already over 1 at 0.3 eV, the lowest energy that is looked at, so no onset is given. A clear window, in which it stays under 1 just above the plasmon, is looked for only where the plasmon lies under 5 eV.", "At 633 nm, by axis, ε is −5.9 + 18i across c and 3.6 + 11i along c. Depending on the polarisation, it reflects 59% across c and 39% along c, a contrast of 20 points.", "Between 0.5 and 5 eV, a small sphere of it in water absorbs with its most prominent peak at 1.32 eV, where its cross-section for each volume is 9.8 μm² per μm³ and ε is −2.2 + 8.1i for the polarisation that absorbs most. By 5 eV that cross-section has risen further, to 62. The sphere's plasmon needs ε₁ near −3.5 and a small ε₂.", "From 3.62 eV to 4.66 eV, ε₁ is negative for one polarisation and positive for another, and that is the widest of several such stretches. But to count as hyperbolic it has to be larger in size than ε₂ in both, and no such range is 0.05 eV wide. Within that stretch it comes nearest at 4.00 eV, where ε is −3.7 + 14i across c and 2.7 + 10i along c."]}, "run_times": {"this_property": ["r²SCAN single point with independent-particle optics (9 atoms, 360 k-points, 129 bands, k·p interpolation between the k-points): 67 s on 4 vCPUs (AMD EPYC)."]}}